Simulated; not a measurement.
{"formula": "Sc2Pd5Si3", "space_group": "Cmc2_1", "property": "orbital make-up of the electronic states", "method": {"name": "r²SCAN, with Löwdin's projections of the states", "program": "our DFT code", "known_error": "In our tests on 61 crystals, our DFT code and VASP agreed within 0.05 eV on a centre and 1 point on a share nine times in ten, but another choice of orbitals often changes a share by 10 to 60% of itself, and typically moves a centre by 0.1 eV, or by 0.3 for an early metal's d and 0.7 for a metal's p."}, "notes": ["Our DFT code projects the states on free atoms' orbitals, made orthogonal by Löwdin's method, and our own script averages over energy, so counts and shares are approximate.", "A shell's centre is the mean energy of the middle 80% of its filled states, over all its element's atoms, and its marks are the means around their 10% and 90% points. Its count includes its share of the bonds, so a formally empty shell has one too.", "Energies are from the Fermi level, and states are counted down to −12 eV, or −17 for Sc 3d and Si 3p. A shell may have gaps between its marks, so its centre is a mean and needn't be a level. Weight in a distant band can pull a mark far out, and the centre too.", "Densities of states are of both spins, and are converged to about 5%, except beside narrow peaks and in dips. Those at the Fermi level are averaged over about 0.1 eV, so beside a steep edge they take in its tail.", "The rest of the states lies in shells that aren't named, such as most elements' outer s, or in no orbital, as between the atoms. Most metals' empty p shells aren't projected on, so their neighbours' counts and shares take in part of that weight.", "The d shell of Sc is wide enough to take in part of the neighbours' states, so its weight in the filled states and at the Fermi level can be too high."], "values": {"filled_shells": {"Sc 3d": {"electrons_per_atom": 1.8, "centre_eV": -2.34, "lower_mark_eV": -6.4, "upper_mark_eV": -0.2}, "Pd 4d": {"electrons_per_atom": 9.3, "centre_eV": -3.89, "lower_mark_eV": -5.7, "upper_mark_eV": -2.0}, "Si 3p": {"electrons_per_atom": 3.0, "centre_eV": -3.77, "lower_mark_eV": -6.2, "upper_mark_eV": -0.6}}, "states_at_the_fermi_level_per_eV_per_atom": 0.46, "mean_states_per_eV_per_atom_in_ranges_from_the_fermi_level": {"−1.5 to 0 eV": 0.47, "−0.3 to 0 eV": 0.49, "0 to 0.3 eV": 0.42, "0 to 1.5 eV": 0.45}, "shares_at_the_fermi_level_percent": {"Sc 3d": 33, "Si 3p": 31, "Pd 4d": 25, "the rest": 11}, "states_at_the_fermi_level_per_eV_per_atom_of_its_element": {"Sc 3d": 0.76, "Pd 4d": 0.23, "Si 3p": 0.47}}, "structure": {"cell": {"a": 4.077, "b": 23.311, "c": 6.577}, "sites": [["Sc", "4a", 0, 0.0217, 0], ["Sc", "4a", 0, 0.3256, 0.0243], ["Pd", "4a", 0, 0.0948, 0.613], ["Pd", "4a", 0, 0.2011, 0.8396], ["Pd", "4a", 0, 0.2176, 0.2587], ["Pd", "4a", 0, 0.3759, 0.4954], ["Pd", "4a", 0, 0.4462, 0.8377], ["Si", "4a", 0, 0.1147, 0.2467], ["Si", "4a", 0, 0.2709, 0.5596], ["Si", "4a", 0, 0.4515, 0.2165]], "relaxed_in": "r²SCAN", "starting_structure": "a calculated one from the Alexandria database"}, "ground_state": {"method": "r²SCAN", "program": "our DFT code", "energy_above_hull_meV_per_atom": 56, "magnetic_order": "none"}, "notes_on_the_results": {"notes": ["Within 1.5 eV of the Fermi level the density of states, per eV and atom and averaged over about 0.1 eV, is highest (0.52) at +0.85 eV. Within 1.5 eV of the Fermi level it is lowest (0.34) at +1.10 eV."]}, "run_times": {"this_property": ["Our DFT code, r²SCAN single point with density of states (20 atoms, 486 k-points, 2,560-point k-mesh for the density of states): 7.2 min on 16 vCPUs (Intel Xeon)."]}}